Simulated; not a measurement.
{"step": "Al(CH3)Cl* → AlCl* + CH3*", "covered_by": "Al(CH3)*, 6 in the cell, or 5.9 a nm²", "face": "RhAl(110)", "about": "Part of a network of reactions for the thermal atomic layer deposition of RhAl on itself. In rev-vdW-DF2 it had the lowest surface energy of 8 endings of 5 low-index faces that aren't polar, each in its smallest cell, at chemical potentials midway between those of the film's equilibria with its two neighbouring solids. In rev-vdW-DF2's tests of this slab with Cl, CO and an adatom, a finer k-mesh than the energies' moved an energy of adsorption by up to 0.04 eV (2.3%), a wider cell (where the site was the same) by 0.009 eV (0.5%), and more held layers by 0.06 eV (3.7%), where the percentages are of those energies' mean size.", "method": "Plane-wave PAW DFT in our DFT code. rev-vdW-DF2 made the structures and vibrations, from starts that learned potentials proposed, and r²SCAN+rVV10, optB88-vdW and RPBE are single points on those structures. optB88-vdW is close kin to rev-vdW-DF2, so their agreement shows little. RPBE has no dispersion, so it binds large fragments too weakly, to the slab and to each other. A star marks what is adsorbed. Energies are electronic, with no zero-point energy unless they say so. PET-MAD ran with D3 dispersion. The slab is Al32Rh32, with its lowest 32 atoms held, in a cell of 1.01 nm² by 25 Å, with a dipole correction. Its k-mesh is 2×2 shifted for structures and 3×3 for energies, which are extrapolated from a Gaussian smearing of 0.2 eV. Each energy had a search for lower electronic states. rev-vdW-DF2's also tested for a magnet, and the other methods have spin only where it found one. In a bond or a structure the slab's atoms are marked (s) and the layer's (l), and z is from the slab's highest atom under the layer alone. Atoms count as bonded within 1.22 times the sum of their covalent radii plus 0.1 Å, and hollows of different stacking aren't told apart. Wavenumbers are with the slab held still, so by the reduced mass the stretch of a bond to one of its atoms is too low, by up to about half where that atom is much the lighter. The layer is held still too, so the stretch of a heavy atom's bond to one of its light atoms can be several times too low. The layer's copies are spectators, and whatever the equation names is added to them. Every structure has that same count, which stay whole on the slab but are arranged anew, and its energy is taken against the layer alone, as its own search arranged it, which needn't be the lowest way. What is added can squeeze the spectators into the rest of a small cell, which can cost more than on a wide face at this coverage. Only a metal atom that is added, bare or in a complex, may bond to spectators, and not if one of its ligands is their like. Any other bond to one counts as another species, and so as another step. Whether such a layer would form, or last at a process's temperature, isn't tested here. Each reactant and product is at its lowest found, in a cell of its own with the whole layer.", "the_layer_alone_in_rev-vdW-DF2": {"copies_by_their_bonds": {"Al to 2 Al and 2 Rh": 6}}, "search": "The learned potential PET-MAD began 36 scans and 80 guesses with the bonds half made, tried tops in 128 further arrangements of the spectators, and refined the lowest. DFT tried 2 of its lowest paths, and a lower one may exist. Moves between sites, of the spectators too, are taken to be faster than the step.", "known_errors": ["Against 15 barriers of small molecules on Ru, Rh, Ir and NiAl, derived from measurements (three are those of functionals that match molecular beams, one of them RPBE), the mean absolute error was 0.41 eV (46% of the mean size) in rev-vdW-DF2, 0.50 (55%) in r²SCAN+rVV10, 0.35 (39%) in optB88-vdW and 0.16 (18%) in RPBE. On average rev-vdW-DF2 put the 7 from the gas 0.56 eV (77%) too low, the 5 splittings on the surface 0.29 eV (31%) too low and the 3 recombinations 0.28 eV (22%) too high. In rev-vdW-DF2, 29 differences between them of over 0.2 eV (0.87 on average) were 58% off, and 86% had the right sign. So rev-vdW-DF2 missed our pass mark (0.2 eV and 25%, with differences under 50% off and 85% right in sign). RPBE met it. Trends between faces are barely tested. No measured case had a halogen, a precursor or a large ligand, or was on Mo or a silicide.", "In all 26 whole reactions that were checked against tabulated enthalpies (of metal halides, carbonyls and RuO₄), all four methods put the way from the gaseous precursor to the film too far uphill, by a mean 1.6 to 1.9 eV a molecule (47% to 57% of the mean size). Their spread doesn't show this error, and how it's shared among the steps is unknown.", "That check is of clean faces. Among spectators only two values were checked, water's binding among O on Ru and CO's barrier to burning among O on Rh (with 0.44 of a layer, against the measured 0.5), and the mean absolute error was 0.18 eV (20% of the mean size) in rev-vdW-DF2, 0.33 (37%) in r²SCAN+rVV10, 0.18 (21%) in optB88-vdW and 0.27 (30%) in RPBE. These are too few for a pass.", "A lower arrangement may exist. A fragment that is no step's reactant has seldom had such a start.", "Of 161 random states and tops on covered faces, a search twice as long from another seed found one lower by over 0.1 eV for 29 (18%), by 1.12 eV at most, and only a higher one for 25. It found one for 1 of the 2 that had none.", "In 14 random cases with no spin in the narrower cells, VASP's r²SCAN+rVV10 gave the saddles' heights over their two ends within 0.008 eV of this program's on average (1.0% of their mean size), and 0.04 eV at worst."], "outcome": "On the lowest proposed path DFT couldn't converge this step's saddle, so the barrier is only an estimate, which may be too high or too low. The top is no stationary point: DFT relaxed it with its reacting coordinates held where PET-MAD's path was highest, and with springs on any other bond within the adsorbate that was about to part. ", "top_above_the_reactants_eV": {"clean": {"rev-vdW-DF2": 0.42, "r²SCAN+rVV10": 0.35, "optB88-vdW": 0.5, "RPBE": 0.5}}, "top_above_the_products_eV": {"clean": {"rev-vdW-DF2": 0.38, "r²SCAN+rVV10": 0.44, "optB88-vdW": 0.34, "RPBE": 0.34}}, "reaction_energy_eV": {"covered": {"rev-vdW-DF2": 1.25, "r²SCAN+rVV10": 1.23, "optB88-vdW": 1.33, "RPBE": 1.32, "range": "0.10 eV, 8% of their mean size (0.10 eV without RPBE)", "signs": "agree"}, "clean": {"rev-vdW-DF2": 0.04, "r²SCAN+rVV10": -0.09, "optB88-vdW": 0.15, "RPBE": 0.16}}, "in_rev-vdW-DF2": {"apart": {"Al(CH3)Cl*": "Al to 2 Al and 2 Rh; Al to a spectator's Al (×2)", "AlCl*": "Al to 2 Al and 2 Rh; Al to a spectator's Al (×2)", "CH3*": "C to 1 Rh"}, "at_the_top": {"bonds_to_the_slab_Å": {"Al1–Rh(s)": [2.25], "Al1–Al(s)": [3.16], "C2–Rh(s)": [2.25]}, "own_bonds_Å": {"C2–H3": 1.11, "C2–H4": 1.1, "C2–H5": 1.1, "Al1–Cl6": 2.12}, "bader_charge_e": 0.46, "bader_charges_e": {"Al1": 1.66, "C2": -0.28, "H3": -0.08, "H4": -0.04, "H5": -0.0, "Cl6": -0.8}, "work_function_eV": {"the_layer_alone": 3.98, "with_it": 4.23}, "wavenumbers_cm-1": "94i 55 85 101 159 193 211 279 347 560 676 693 1182 1383 1403 2807 2916 2977", "to_the_nearest_spectators_Å": ["H3–Al(l) 2.76", "H4–Al(l) 2.79", "C2–Al(l) 2.91"], "structure_Å": "Al1 0.00 0.00 1.96; C2 -0.42 -2.94 2.35; H3 0.65 -2.63 2.35; H4 -0.39 -4.02 2.58; H5 -0.86 -2.45 3.23; Cl6 0.33 0.29 4.03; Al(s) -2.33 -0.05 -0.17; Rh(s) 0.23 -0.07 -0.27; Rh(s) -1.52 -2.45 0.45; Al(l) 3.01 -3.97 1.85; Al(l) 1.12 -6.26 1.89; Al(l) -3.10 -4.01 1.98"}}, "run_times": ["a search for a fragment's layers with the learned potential PET-MAD (124 atoms): 4,062 s on 16 vCPUs (AMD EPYC).", "anneals by molecular dynamics, and relaxations with a learned potential, and not DFT (94 atoms): 53 s on one shared H100.", "relaxations with a learned potential, and not DFT (94 atoms): 2 s on one shared H100.", "rev-vdW-DF2 relaxation of a slab in our DFT code, 5 runs (94 atoms): 95 to 231 s each on 16 vCPUs (AMD EPYC, Intel Xeon).", "rev-vdW-DF2 single point on a slab in our DFT code, with a search for lower electronic states, 3 runs (94 to 100 atoms): 23 to 362 s each on 16 vCPUs (AMD EPYC, Intel Xeon).", "a search for a fragment's poses with the learned potential PET-MAD (70 atoms): 382 s on 16 vCPUs (AMD EPYC).", "a search for a step's saddles with the learned potential PET-MAD, 2 runs (70 to 100 atoms): 1,647 to 3,014 s each on 16 vCPUs (AMD EPYC, Intel Xeon).", "a search for a fragment's poses among spectators with the learned potential PET-MAD (100 atoms): 393 s on 16 vCPUs (AMD EPYC).", "rev-vdW-DF2 search for a saddle and its ends in our DFT code, with the learned potential PET-MAD choosing the steps (100 atoms): 2,118 s on 16 vCPUs (AMD EPYC).", "r²SCAN+rVV10 single point on a slab in our DFT code, with a search for lower electronic states, 2 runs (94 to 100 atoms): 112 to 149 s each on 16 vCPUs (AMD EPYC).", "optB88-vdW single point on a slab in our DFT code, with a search for lower electronic states, 2 runs (94 to 100 atoms): 48 to 58 s each on 16 vCPUs (AMD EPYC, Intel Xeon).", "RPBE single point on a slab in our DFT code, with a search for lower electronic states, 2 runs (94 to 100 atoms): 44 to 45 s each on 16 vCPUs (AMD EPYC, Intel Xeon).", "rev-vdW-DF2 force constants of an adsorbate by finite differences in our DFT code (100 atoms): 593 s on 16 vCPUs (Intel Xeon)."]}